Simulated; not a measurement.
{"material": "amorphous SiO₂/largely crystalline HfO₂ with an oxide layer of Ge", "family": "dipole layers between amorphous silica and largely crystalline hafnia", "design": {"dopant": "Ge", "codopant": null, "share": 50}, "added_cations_1e14_per_cm2": {"Ge": 7.26}, "method": "Learned potentials made this structure. NEP89 quenched the two films, and PET-MAD relaxed them, and then, with every mass set to 25 u, melted the middle of the stack at 5000 K, held it at 3200 K for 4.5 ps, cooled it to 1400 K in 9 ps and then to 100 K, and relaxed it. r²SCAN at 500 eV (PAW, Γ point, dipole correction) then relaxed it for up to 12 steps, towards 0.12 eV/Å. Atoms tagged 0 stayed where the potentials put them, and those tagged 2 moved as one body. The undoped stacks' and crystalline oxides' values were calculated beforehand in the DFT code, with the same PAW files. A threshold shift is the vacuum step of a blank, which is the same stack with a layer of HfO₂, less this stack's.", "check_against_measurements": "This method missed its check: for six elements, differences between mean shifts were 0.32 V off, where 0.25 was allowed and predicting no change gives 0.44. That supports a large change's direction, and not its size. The other quantities are unchecked. No measured shift was compared for Ge.", "limits": "There is no silicon channel, gate metal or fixed charge, and the layer was put at the interface by hand. The potentials have no explicit long-range electrostatics. PET-MAD's energies favour large dipoles more than r²SCAN's do, so it probably exaggerates differences between layers. The slab's free faces can set its gap. The melt's height is fixed by an assumed volume for each oxide, which the added thickness mostly repeats.", "note": "This is one small glass. Its step scatters from glass to glass by 0.6 to 1.2 V, depending on the layer, so only the mean of many is a prediction. A state's shares are as the DFT code divides it among the atoms, and another division would give other shares.", "zero_of_the_shifts": "The blank only adds HfO₂ to HfO₂, which should shift nothing, yet its vacuum step lies 0.26 ± 0.05 V from that of the stack with no layer, for an unknown cause. So the zero of these shifts is unsure by about that much, and those from the blank were mostly more negative than the measured ones.", "threshold_shift_of_all_cells_V": {"mean": 0.011, "standard_error": 0.078, "cells": 122, "mean_from_the_stack_with_no_layer": 0.277}, "r2SCAN": {"vacuum_step_hafnia_less_silica_eV": -0.467, "slab_gap_eV": 3.212, "highest_filled_state_shares": {"Si": 0.0, "O": 0.96, "Hf": 0.04, "Ge": 0.0}, "lowest_empty_state_shares": {"Si": 0.05, "O": 0.61, "Hf": 0.06, "Ge": 0.28}, "threshold_shift_V": -1.328, "largest_force_left_eV_per_angstrom": 0.11, "dopants": {"Ge": {"effective_coordination_number": 3.98, "oxygen_bond_angstrom": 1.76, "share_of_its_oxygens_on_Si": 0.22, "share_of_its_oxygens_on_Hf": 0.63}}, "Si_O_Si_bridges": 45, "oxygens_on_one_Si": 6, "O_O_bonds": 0}, "structure_from_the_learned_potentials": {"cell_angstrom": [10.5, 10.5, 29.0], "elements": "Si O O Si O O Si O O O O O O O O O O O Si Si O Si O O O O Si Si O O Si O O Si Si O Si O Si Si O O O O Si Si O O O O O O O Si Si O O O Si Si Si O O Si O O O Si O O O Si O O O O Hf O O O O Hf O O O O Hf O O O O O O Hf O Hf O O Hf O O O O Hf Hf Hf Hf Hf O Hf Hf Hf Hf O Hf Hf Hf O Hf O O O O Hf O Hf O O O O O O O O O O Hf O O Hf O Hf O O O Ge O Ge O Ge O O Ge O Ge O O O O Ge O O Ge O O O O Ge", "tags": "001001101000110110010000100110111011001001111000011011011100100101110101111211211112112222121222212212221121211121221122111221112212122211222112111111111111111111111111", "positions_angstrom": [[9.808, 4.388, 6.051], [6.827, 3.411, 7.845], [2.811, 7.266, 11.594], [0.954, 9.727, 6.498], [6.502, 7.398, 5.502], [4.876, 6.791, 9.94], [3.01, 4.509, 9.23], [2.878, 5.903, 8.407], [8.566, 7.514, 9.844], [0.759, 0.532, 5.513], [5.803, 4.938, 6.054], [9.678, 7.114, 7.506], [5.328, 5.861, 12.268], [6.282, 9.937, 11.029], [9.866, 4.404, 7.666], [3.051, 8.387, 9.165], [8.744, 2.124, 13.941], [4.779, 7.23, 7.34], [6.358, 0.833, 6.486], [8.905, 0.869, 12.874], [8.28, 4.0, 5.657], [10.03, 7.358, 5.943], [0.396, 3.266, 5.558], [7.738, 0.859, 7.385], [6.136, 4.028, 10.571], [0.888, 8.255, 5.817], [6.811, 3.658, 6.248], [9.917, 7.012, 10.603], [2.162, 9.934, 11.023], [4.859, 0.7, 7.203], [0.005, 4.202, 9.14], [4.412, 8.664, 12.699], [4.103, 0.962, 11.806], [3.263, 0.778, 7.637], [5.842, 3.216, 9.162], [3.306, 4.868, 10.805], [3.914, 7.117, 8.683], [10.159, 9.804, 7.52], [7.215, 0.662, 10.414], [6.037, 6.415, 6.698], [4.265, 3.652, 8.664], [10.326, 3.619, 12.517], [6.21, 1.683, 9.627], [1.58, 3.848, 8.986], [4.122, 6.214, 11.252], [0.844, 1.93, 6.363], [7.196, 6.24, 7.856], [6.655, 10.052, 5.505], [10.175, 5.834, 5.376], [1.848, 2.144, 11.183], [10.252, 5.521, 10.073], [2.39, 1.992, 6.926], [0.653, 7.977, 10.215], [2.839, 0.901, 10.806], [7.415, 8.677, 5.9], [10.268, 1.055, 12.025], [10.006, 2.942, 10.057], [3.224, 0.988, 9.237], [9.21, 0.554, 8.032], [8.287, 7.394, 8.275], [0.268, 2.467, 11.427], [6.299, 2.237, 5.642], [8.869, 8.301, 5.255], [2.159, 8.419, 10.508], [10.222, 1.77, 7.563], [7.678, 4.35, 12.73], [7.721, 1.28, 11.834], [6.139, 4.409, 12.164], [7.6, 8.695, 7.542], [8.617, 0.323, 9.572], [2.43, 9.941, 7.166], [8.996, 3.694, 13.48], [3.878, 2.574, 18.323], [0.233, 0.672, 15.111], [6.129, 0.947, 17.305], [6.357, 9.001, 23.733], [4.993, 10.496, 15.881], [4.006, 10.2, 17.814], [2.858, 9.003, 23.735], [1.281, 2.962, 19.18], [9.352, 7.931, 19.32], [2.925, 5.868, 16.279], [9.401, 4.591, 14.787], [4.603, 6.598, 21.731], [1.227, 9.392, 18.972], [6.353, 5.593, 20.07], [4.602, 2.6, 23.307], [9.855, 6.562, 23.692], [1.105, 9.322, 21.922], [2.855, 3.748, 23.745], [3.777, 8.105, 19.681], [6.353, 1.307, 23.678], [8.861, 2.177, 17.011], [2.856, 10.438, 22.202], [1.097, 1.352, 21.722], [6.357, 10.438, 22.205], [4.601, 1.347, 21.722], [1.669, 6.769, 17.947], [9.856, 10.442, 22.208], [9.857, 9.005, 23.74], [1.538, 4.518, 17.138], [4.606, 9.32, 21.916], [8.105, 1.351, 21.726], [4.607, 7.854, 23.312], [0.96, 1.006, 19.656], [8.13, 9.507, 19.18], [1.103, 2.6, 23.312], [2.382, 2.675, 17.188], [6.35, 3.749, 23.735], [1.142, 4.99, 19.117], [8.113, 6.148, 19.173], [0.196, 8.087, 17.666], [8.108, 7.854, 23.312], [9.817, 5.199, 19.891], [6.353, 5.188, 22.211], [2.854, 5.189, 22.218], [4.522, 6.323, 19.66], [3.26, 3.899, 15.565], [1.106, 7.856, 23.317], [9.853, 1.309, 23.683], [2.618, 6.928, 14.636], [2.933, 0.343, 20.044], [4.393, 6.231, 17.639], [9.855, 5.192, 22.218], [8.108, 6.6, 21.73], [5.129, 1.208, 19.176], [9.665, 0.199, 19.984], [9.523, 6.386, 17.209], [8.106, 4.074, 21.925], [8.109, 9.323, 21.92], [2.91, 5.221, 20.045], [2.856, 6.561, 23.688], [9.181, 9.845, 17.368], [2.851, 1.307, 23.673], [1.104, 4.075, 21.93], [6.358, 6.558, 23.683], [6.142, 6.893, 16.591], [0.899, 1.162, 17.546], [4.601, 4.071, 21.92], [8.103, 2.602, 23.312], [9.853, 3.751, 23.744], [7.079, 2.974, 17.416], [4.92, 5.741, 15.284], [1.101, 6.603, 21.734], [8.949, 9.799, 13.38], [10.068, 8.411, 13.406], [3.227, 9.707, 14.674], [4.905, 4.033, 14.85], [1.354, 9.073, 16.406], [2.977, 9.386, 18.936], [7.475, 6.634, 15.177], [1.238, 8.939, 13.257], [9.077, 6.158, 15.508], [7.006, 7.747, 18.354], [5.213, 10.238, 12.448], [2.997, 1.228, 15.869], [5.989, 3.1, 15.781], [6.435, 10.273, 19.972], [9.659, 7.188, 12.202], [9.866, 0.838, 16.669], [10.052, 7.532, 14.929], [7.294, 5.03, 17.625], [1.83, 10.444, 15.488], [5.738, 0.285, 14.023], [6.456, 2.638, 19.233], [5.51, 8.64, 16.041], [5.196, 3.538, 13.192], [2.903, 8.305, 13.597]]}, "structure_after_r2SCAN": {"cell_angstrom": [10.5, 10.5, 29.0], "elements": "Si O O Si O O Si O O O O O O O O O O O Si Si O Si O O O O Si Si O O Si O O Si Si O Si O Si Si O O O O Si Si O O O O O O O Si Si O O O Si Si Si O O Si O O O Si O O O Si O O O O Hf O O O O Hf O O O O Hf O O O O O O Hf O Hf O O Hf O O O O Hf Hf Hf Hf Hf O Hf Hf Hf Hf O Hf Hf Hf O Hf O O O O Hf O Hf O O O O O O O O O O Hf O O Hf O Hf O O O Ge O Ge O Ge O O Ge O Ge O O O O Ge O O Ge O O O O Ge", "tags": "001001101000110110010000100110111011001001111000011011011100100101110101111211211112112222121222212212221121211121221122111221112212122211222112111111111111111111111111", "positions_angstrom": [[9.808, 4.388, 6.051], [6.827, 3.411, 7.845], [2.798, 7.256, 11.544], [0.954, 9.727, 6.498], [6.502, 7.398, 5.502], [4.89, 6.805, 9.922], [3.016, 4.513, 9.235], [2.878, 5.903, 8.407], [8.558, 7.499, 9.845], [0.759, 0.532, 5.513], [5.803, 4.938, 6.054], [9.678, 7.114, 7.506], [5.389, 5.866, 12.214], [6.31, 9.9, 10.895], [9.866, 4.404, 7.666], [3.042, 8.384, 9.137], [8.758, 2.099, 13.88], [4.779, 7.23, 7.34], [6.358, 0.833, 6.486], [8.911, 0.832, 12.83], [8.28, 4.0, 5.657], [10.03, 7.358, 5.943], [0.396, 3.266, 5.558], [7.738, 0.859, 7.385], [6.213, 4.084, 10.484], [0.888, 8.255, 5.817], [6.811, 3.658, 6.248], [9.908, 6.996, 10.606], [2.141, 9.932, 10.958], [4.859, 0.7, 7.203], [0.004, 4.198, 9.14], [4.484, 8.602, 12.526], [4.124, 0.908, 11.762], [3.263, 0.778, 7.637], [5.844, 3.22, 9.145], [3.34, 4.879, 10.799], [3.914, 7.117, 8.683], [10.159, 9.804, 7.52], [7.225, 0.657, 10.371], [6.037, 6.415, 6.698], [4.265, 3.652, 8.664], [10.368, 3.575, 12.479], [6.211, 1.697, 9.622], [1.583, 3.857, 8.996], [4.154, 6.232, 11.242], [0.844, 1.93, 6.363], [7.196, 6.24, 7.856], [6.655, 10.052, 5.505], [10.175, 5.834, 5.376], [1.865, 2.122, 11.171], [10.231, 5.501, 10.082], [2.39, 1.992, 6.926], [0.635, 7.956, 10.177], [2.851, 0.881, 10.786], [7.415, 8.677, 5.9], [10.254, 1.012, 11.946], [10.013, 2.918, 10.028], [3.238, 1.0, 9.224], [9.21, 0.554, 8.032], [8.287, 7.394, 8.275], [0.282, 2.426, 11.389], [6.299, 2.237, 5.642], [8.869, 8.301, 5.255], [2.134, 8.412, 10.468], [10.222, 1.77, 7.563], [7.74, 4.351, 12.656], [7.718, 1.245, 11.8], [6.208, 4.424, 12.077], [7.6, 8.695, 7.542], [8.634, 0.322, 9.557], [2.43, 9.941, 7.166], [9.03, 3.664, 13.422], [4.001, 2.577, 18.08], [0.366, 0.742, 14.88], [6.289, 0.961, 17.108], [6.525, 9.028, 23.462], [5.119, 10.562, 15.698], [4.109, 10.222, 17.552], [3.027, 9.03, 23.464], [1.406, 3.001, 18.922], [9.496, 7.99, 19.071], [3.059, 5.899, 16.083], [9.453, 4.554, 14.718], [4.772, 6.625, 21.459], [1.357, 9.408, 18.719], [6.514, 5.623, 19.803], [4.77, 2.627, 23.036], [10.023, 6.589, 23.42], [1.274, 9.35, 21.65], [3.023, 3.776, 23.473], [3.937, 8.135, 19.417], [6.521, 1.334, 23.406], [9.011, 2.21, 16.856], [3.024, 10.465, 21.93], [1.266, 1.379, 21.451], [6.526, 10.465, 21.934], [4.769, 1.374, 21.45], [1.811, 6.822, 17.71], [10.025, 10.469, 21.936], [10.025, 9.032, 23.468], [1.67, 4.569, 16.918], [4.774, 9.348, 21.644], [8.274, 1.378, 21.454], [4.775, 7.881, 23.04], [1.111, 1.043, 19.402], [8.283, 9.562, 18.933], [1.271, 2.627, 23.04], [2.502, 2.722, 16.96], [6.518, 3.776, 23.463], [1.282, 5.035, 18.892], [8.286, 6.191, 18.937], [0.328, 8.122, 17.402], [8.276, 7.881, 23.041], [9.963, 5.224, 19.674], [6.522, 5.216, 21.939], [3.022, 5.216, 21.946], [4.681, 6.345, 19.415], [3.384, 3.924, 15.379], [1.274, 7.883, 23.045], [10.022, 1.337, 23.411], [2.723, 6.921, 14.44], [3.085, 0.359, 19.777], [4.537, 6.27, 17.407], [10.024, 5.219, 21.947], [8.277, 6.627, 21.458], [5.251, 1.236, 18.978], [9.822, 0.245, 19.708], [9.664, 6.339, 17.106], [8.274, 4.101, 21.653], [8.278, 9.35, 21.648], [3.072, 5.24, 19.778], [3.024, 6.588, 23.417], [9.317, 9.878, 17.102], [3.02, 1.334, 23.401], [1.273, 4.103, 21.658], [6.527, 6.586, 23.411], [6.257, 6.969, 16.365], [1.055, 1.175, 17.292], [4.769, 4.098, 21.648], [8.272, 2.63, 23.04], [10.021, 3.778, 23.473], [7.215, 3.001, 17.23], [5.069, 5.743, 15.076], [1.27, 6.63, 21.463], [8.976, 9.774, 13.366], [10.119, 8.402, 13.388], [3.318, 9.765, 14.414], [5.02, 4.031, 14.689], [1.496, 9.125, 16.158], [3.1, 9.394, 18.676], [7.632, 6.719, 14.98], [1.268, 8.913, 13.124], [9.164, 6.124, 15.43], [7.158, 7.787, 18.092], [5.269, 10.179, 12.327], [3.154, 1.286, 15.627], [6.12, 3.087, 15.586], [6.581, 10.303, 19.725], [9.671, 7.169, 12.204], [10.001, 0.882, 16.44], [10.187, 7.52, 14.919], [7.447, 5.044, 17.374], [1.964, 10.519, 15.277], [5.884, 0.257, 13.84], [6.55, 2.683, 19.03], [5.572, 8.676, 15.802], [5.26, 3.501, 13.032], [2.954, 8.316, 13.439]]}, "run_times": ["melt and quench of 2 cells with the learned potential PET-MAD, 64 runs (168 atoms): 2,081 to 5,471 s each on 4 vCPUs (AMD EPYC, Intel Xeon).", "r²SCAN relaxation, 127 runs (168 atoms): 105 to 749 s each on 16 vCPUs (AMD EPYC, Intel Xeon).", "HSE06 single point, 4 runs (168 atoms): 431 to 1,491 s each on 16 vCPUs (AMD EPYC, Intel Xeon)."]}